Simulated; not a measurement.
{"formula": "Fr3OsF7", "space_group": "P4/mbm", "property": "orbital make-up of the electronic states", "method": {"name": "r²SCAN, with Löwdin's projections of the states", "program": "our DFT code", "known_error": "In our tests on 61 crystals, our DFT code and VASP agreed within 0.05 eV on a centre and 1 point on a share nine times in ten, but another choice of orbitals often changes a share by 10 to 60% of itself, and typically moves a centre by 0.1 eV, or by 0.3 for an early metal's d and 0.7 for a metal's p."}, "notes": ["Our DFT code projects the states on free atoms' orbitals, made orthogonal by Löwdin's method, and our own script averages over energy, so counts and shares are approximate.", "A shell's centre is the mean energy of the middle 80% of its filled states, over all its element's atoms, and its marks are the means around their 10% and 90% points. Its count includes its share of the bonds, so a formally empty shell has one too.", "What a shell has below the lowest energy that is counted, as in the 2s bands of N, O and F, is left out, so its count can be short.", "Energies are from the valence-band top, and states are counted down to −12 eV. A shell may have gaps between its marks, so its centre is a mean and needn't be a level. Weight in a distant band can pull a mark far out, and the centre too.", "The shares of the highest filled and the lowest empty state are means over any states that are degenerate with them. Those within 0.3 eV can differ, since a flatter band nearby can outweigh that state.", "The rest of the states lies in shells that aren't named, such as most elements' outer s, or in no orbital, as between the atoms. Most metals' empty p shells aren't projected on, so their neighbours' counts and shares take in part of that weight.", "These states are calculated without spin–orbit coupling, which would split Os 5d.", "The remaining notes are on the crystal's structure and ground state.", "Nearly all the compounds of Fr from which the hull is built are copies of like elements' compounds, so a missing competing phase is likelier than usual.", "The magnetic orders were compared without spin–orbit coupling, which is strong on Os, and can change which is lowest.", "r²SCAN can choose the wrong magnetic order, or give one to a crystal that really has none."], "caution": "The crystal's structure or ground state is in some doubt; see the notes after the results.", "structure": {"cell": {"a": 8.658, "c": 6.419}, "sites": [["Fr", "2a", 0, 0, 0], ["Fr", "4h", 0.1897, 0.6897, 0.5], ["Os", "2d", 0, 0.5, 0], ["F", "2b", 0, 0, 0.5], ["F", "4g", 0.161, 0.661, 0], ["F", "8k", 0.3869, 0.8869, 0.212]], "relaxed_in": "r²SCAN", "starting_structure": "a guess, made by putting other elements into another crystal's structure, with its cell estimated from like compounds, by learned potentials and a fit to DFT's volumes"}, "values": {"filled_shells": {"Os 5d": {"electrons_per_atom": 5.4, "centre_eV": -4.06, "lower_mark_eV": -8.0, "upper_mark_eV": -0.2}, "F 2p": {"electrons_per_atom": 5.6, "centre_eV": -5.25, "lower_mark_eV": -7.6, "upper_mark_eV": -2.4}}, "shares_within_0.3_eV_of_the_valence_band_top_percent": {"Os 5d": 73, "F 2p": 25, "the rest": 2}, "shares_within_0.3_eV_of_the_conduction_band_bottom_percent": {"Os 5d": 77, "F 2p": 21, "the rest": 2}, "shares_of_the_highest_filled_state_percent": {"Os 5d": 73, "F 2p": 26, "the rest": 1}, "shares_of_the_lowest_empty_state_percent": {"Os 5d": 77, "F 2p": 20, "the rest": 3}, "other_spins_edge_below_the_valence_band_top_eV": 0.61, "other_spins_edge_above_the_conduction_band_bottom_eV": 2.38, "top_and_bottom_have_opposite_spins": false}, "ground_state": {"method": "r²SCAN", "program": "our DFT code", "energy_above_hull_meV_per_atom": 0, "magnetic_order": "ferromagnetic", "kind_of_order_is_decided_in_this_method": false}, "notes_on_the_results": {"notes": ["The remaining notes are on the crystal's structure and ground state.", "The magnetic order is undecided, since the lowest states are too close to rank with confidence.", "The gap depends on the order: in r²SCAN and on the same k-points, another state, with opposed spins and no net moment, has a gap that is 0.06 eV wider.", "Without a U, the gap in r²SCAN of a compound with moments on an open d shell can be several times too narrow.", "By the formula's charges, its Os has four 5d electrons, and in an octahedron spin–orbit coupling usually leaves such an ion with no moment (J = 0). So the real crystal may well have no moments on Os, and no order of them. In our tests K₂OsBr₆ and Ba₂YIrO₆ kept their moments even with the coupling, though both are really non-magnetic (Warzanowski et al., doi:10.1103/PhysRevB.108.125120, 2023; and Hammerath et al., arXiv:1707.06027, 2017)."]}, "run_times": {"this_property": ["Our DFT code, r²SCAN single point with density of states (22 atoms, 80 k-points, 441-point k-mesh for the density of states, spin-polarised): 91 s on 16 vCPUs (Intel Xeon)."]}}